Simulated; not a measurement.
{"formula": "Cu2AuSn4", "space_group": "R-3m", "property": "Mössbauer parameters", "of": {"nucleus": "119Sn"}, "method": {"name": "r²SCAN", "program": "dft", "known_error": "In our tests its isomer shifts missed 27 measured ones by 0.12 mm/s on average, and its splittings were typically a quarter off, and too large for tin(II)."}, "notes": ["The parameters are for atoms at rest. Velocities are for the γ ray of 23.87 keV. The splitting has the sign of eQVzz, for the excited level's tabulated quadrupole moment Q of −132 mb (Stone, IAEA, INDC(NDS)-0833, 2021). A site's number counts its element's sites in the structure's order.", "The isomer shift is against CaSnO₃ or SnO₂, from the density at the nucleus by a straight line that is fitted to the measured shifts of 27 sites. How well it ranks similar crystals hasn't been tested.", "Spin–orbit coupling is left out, which can move the gradients at and beside Au and Sn. In our tests it moved some heavy elements' by next to nothing, and Bi's in Bi₂Se₃ by over half.", "The remaining notes are on the crystal's structure and ground state.", "r²SCAN puts grey tin, the reference for Sn, about 0.1 eV per atom too far below white tin, the metal (against the real difference in Mehl et al., arXiv:2010.07168). So a metal's formation energy can be about 0.1 eV too high for each Sn atom, as our fit to measured intermetallics also finds, with a wide scatter. That changes its energy above the hull only where elemental Sn is a competing phase."], "structure": {"cell": {"a": 4.37, "c": 26.925}, "sites": [["Cu", "6c", 0, 0, 0.0988], ["Au", "3a", 0, 0, 0], ["Sn", "6c", 0, 0, 0.2009], ["Sn", "6c", 0, 0, 0.3843]], "relaxed_in": "r²SCAN", "starting_structure": "a calculated one from the Alexandria database"}, "values": {"sites": {"Sn1": {"isomer_shift_mm_per_s": 2.23, "quadrupole_splitting_mm_per_s": -0.23, "Vzz_1e21_V_per_m2": 2.74, "asymmetry": 0, "Vzz_axis": "along c (towards a neighbouring Cu)"}, "Sn2": {"isomer_shift_mm_per_s": 2.36, "quadrupole_splitting_mm_per_s": -0.46, "Vzz_1e21_V_per_m2": 5.52, "asymmetry": 0, "Vzz_axis": "along c"}}, "mean_isomer_shift_mm_per_s": 2.3}, "ground_state": {"method": "r²SCAN", "program": "dft", "energy_above_hull_meV_per_atom": 35, "magnetic_order": "none"}, "notes_on_the_results": {"notes": ["By Löwdin's projections, Sn1's valence shell holds 1.56 s and 2.70 p electrons, of which the p orbital along the axis of Vzz holds 0.88 electrons, and the two across it 0.91 each on average; Sn2's valence shell holds 1.66 s and 2.68 p electrons, of which the p orbital along the axis of Vzz holds 0.83 electrons, and the two across it 0.93 each on average. These counts move charge from anions to cations, so they compare only between sites with like neighbours, and to about 0.03 electron. In our tests an imbalance of under 0.2 electron followed the gradient poorly. In a few test crystals an s electron was worth about +3.6 mm/s of shift, and a p electron −0.4."]}, "run_times": {"this_property": ["r²SCAN single point with electric field gradients (7 atoms, 2,700 k-points): 14 s on 16 vCPUs (AMD EPYC).", "r²SCAN single point with electric field gradients (7 atoms, 1,350 k-points): 25 s on 4 vCPUs (AMD EPYC).", "r²SCAN single point (7 atoms, 722 k-points): 24 s on 4 vCPUs (AMD EPYC).", "Together these used 7.0 vCPU-minutes."]}}